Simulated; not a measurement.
{"formula": "SrNiPdGe2", "space_group": "I-4m2", "property": "relaxed structure and formation energy", "method": {"name": "r²SCAN", "program": "dft", "known_error": "On alloys and other crystals with few anions or none in our tests, it missed measured formation enthalpies by 0.05 eV per atom and volumes by 1.5% on average. Its competing phases and elements may have used any of our builds. Put on one zero, their energies agreed within 0.13 meV per atom in nine of ten, but about one magnetic run in fifty ended in another state."}, "notes": ["A learned potential took the relaxation's first steps, and DFT finished it. No distortion of lower symmetry was looked for, except any that an order of spins or orbitals brings, so the crystal may be unstable against one.", "The hull is built from a list of measured and predicted phases of these elements, in the same method. Most of those were relaxed by a learned potential and then loosely by DFT, which in a few left the potential's cell as it was.", "In our tests the cohesive energies of 22 transition metals missed by 0.4 eV per atom on average, and a compound carries its elements' errors in proportion.", "The states at the Fermi level are averaged over about 0.1 eV.", "Our list of phases has no other structure of this formula, so none was compared."], "structure": {"cell": {"a": 4.283, "c": 10.289}, "sites": [["Sr", "2a", 0, 0, 0], ["Ni", "2c", 0, 0.5, 0.25], ["Pd", "2d", 0, 0.5, 0.75], ["Ge", "4e", 0, 0, 0.3662]], "relaxed_in": "r²SCAN", "before_relaxation": {"source": "a calculated one from the Alexandria database", "space_group": "I-4m2", "cell": {"a": 4.331, "c": 10.338}, "sites": [["Sr", "2a", 0, 0, 0], ["Ni", "2c", 0, 0.5, 0.25], ["Pd", "2d", 0, 0.5, 0.75], ["Ge", "4e", 0, 0, 0.3662]]}}, "values": {"formation_energy_eV_per_atom": -0.594, "energy_above_hull_meV_per_atom": 33, "cohesive_energy_eV_per_atom": 4.26, "band_gap_eV": 0.0, "states_at_fermi_level_per_eV_per_atom": 0.59, "unenhanced_sommerfeld_coefficient_mJ_per_K2_per_mol_of_atoms": 1.39, "density_g_per_cm3": 7.0, "volume_Å3_per_atom": 18.88, "magnetic_order": "none", "dimensions_of_bonding": 3, "is_polar": false, "nearest_neighbours_Å": {"Ni–Ge": 2.45, "Pd–Ge": 2.45, "Sr–Ge": 3.33}, "neighbours": {"Sr": "8 Ge at 3.33 Å, 4 Ni at 3.35 Å and 4 Pd at 3.35 Å [2 more Ge at 3.77 Å]", "Ni": "4 Ge at 2.45 Å, 4 Pd at 3.03 Å and 4 Sr at 3.35 Å", "Pd": "4 Ge at 2.45 Å, 4 Ni at 3.03 Å and 4 Sr at 3.35 Å", "Ge": "2 Ni at 2.45 Å, 2 Pd at 2.45 Å, 1 Ge at 2.75 Å and 4 Sr at 3.33 Å [1 more Sr at 3.77 Å]"}, "lowest_mixture_of_other_formulas": [{"formula": "SrPd2Ge2", "space_group": "I4/mmm", "share_of_atoms": 0.4, "formation_energy_eV_per_atom": -0.731, "structure_is_from": "the Materials Project"}, {"formula": "SrNi5Ge3", "space_group": "Cmcm", "share_of_atoms": 0.36, "formation_energy_eV_per_atom": -0.428, "structure_is_from": "Alexandria"}, {"formula": "Sr2PdGe3", "space_group": "Fmmm", "share_of_atoms": 0.24, "formation_energy_eV_per_atom": -0.753, "structure_is_from": "Alexandria"}], "energy_above_that_mixture_meV_per_atom": 33}, "notes_on_the_results": {"notes": ["The formation energy is relative to fcc Sr (ferromagnetic in r²SCAN, unlike the real metal; the moments lower that metal by about 8 meV per Sr atom), ferromagnetic fcc Ni, fcc Pd (ferromagnetic in r²SCAN, unlike the real metal; the moments lower that metal by about 10 meV per Pd atom) and diamond Ge.", "No lower state came from starting with parallel or opposed spins."]}, "run_times": {"relaxation_and_ground_state": ["The learned potential PET-OMat, first guess at the structure, which DFT may not use (5 atoms): 8 s on 4 vCPUs (Intel Xeon).", "r²SCAN single point, 11 runs: from 7 s (5 atoms, 8×8×8 k-mesh, light settings) to 34 s (10 atoms, 216 k-points, spin-polarised, light settings) on 4 vCPUs (AMD EPYC), summing to 2.8 min.", "r²SCAN single point (10 atoms, 256 k-points, spin-polarised, light settings): 19 s on 16 vCPUs (AMD EPYC).", "r²SCAN relaxation (5 atoms, 400 k-points, 5 steps): 19 s on 4 vCPUs (AMD EPYC).", "r²SCAN single point with band energies (5 atoms, 512 k-points, bands at 199 k-points): 24 s on 4 vCPUs (AMD EPYC).", "Together these used 20 vCPU-minutes."]}}